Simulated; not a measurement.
{"material": "amorphous Ga₂₈Sb₁₂Se₆₀", "family": "infrared chalcogenide glasses", "design": {"base": "Se", "second": "Sb", "second_percent": 12, "third": "Ga", "third_percent": 28, "fourth": null, "fourth_percent": 0}, "nominal_atomic_percent": {"Ga": 28.0, "Sb": 12.0, "Se": 60.0}, "method": "One cell of this glass, which learned potentials quenched from the melt and DFT then relaxed. One cell's values scatter about the glass's. The melts were cooled under a load, which was chosen to bring six trial glasses near their measured densities. So fast a quench leaves more disorder than a real glass has, and the composition may really crystallise or unmix. VASP then calculated the cells in r²SCAN+rVV10 at one k-point, without spin. A cell counts as relaxed if no force is over 0.15 eV/Å. A learned potential proposes how the ions follow a strain or a field, and directions in which it slides are pinned. That can leave one cell's modulus a fifth too high. The moduli are Voigt's averages, an upper bound. Neighbours are counted within 0.4 Å of the sum of their covalent radii but not across four-membered rings, and their means are over the atoms. The mean bond length averages each kind of bond's median. The formation energy is from the elements' crystals and molecules, whose runs had their own cutoff and k-meshes, with no correction. The electrons' responses are plain r²SCAN's. The spectrum is of independent electrons on a finer mesh, with the empty bands raised by HSE06's shift. Tauc's line is fitted where α is 100,000 to 400,000 per cm. The index is at 1550 nm, from that spectrum alone. The index leaves out the defects' absorption, below the Tauc gap or under 0.25 eV in r²SCAN. A nearly gapless cell's index can be a fifth from the others'.", "check_against_measurements": {"summary": "Against measurements on chalcogenide films and glasses, this method's mean error, and its root-mean-square error in a change, were: density 3% low and 4% (32 cases, and 1 with no value); Young's modulus 14% low and 20% (32 cases); index 7% high and 11% (18 cases); dielectric constant κ 4% high and 24% (8 cases, and 2 with no value); Tauc gap 22% low and 29% (27 cases). Over amorphous materials of all sorts, they were 1% high and 2% for 50 bond lengths, and 1% high and 13% for 53 coordination numbers. Between like materials the Tauc gap did no better than predicting no change. There were too few cases to judge dielectric constant κ. No formation energy or thermal conductivity was compared.", "properties": {"density": {"bar": "met", "least_change_taken_as_resolved": "10%"}, "Young's modulus": {"bar": "missed, with an error in a change of 20%, against a bar of 13% and 44% for predicting no change", "least_change_taken_as_resolved": "22%"}, "refractive index": {"bar": "missed, with an error in a change of 11%, against a bar of 3.5% and 22% for predicting no change", "least_change_taken_as_resolved": "13%"}, "mean bond length": {"bar": "missed, with an error in a change of 2.7% among films, against a bar of 2% and 22% for predicting no change", "least_change_taken_as_resolved": "4%"}, "mean coordination number": {"bar": "missed, with an error in a change of 13% (15% among films), against a bar of 10% and 69% for predicting no change", "least_change_taken_as_resolved": "17%"}}, "failed": {"Tauc gap, between like materials": "an error in a change of 29%, against a bar of 9% and 24% for predicting no change"}}, "atoms_in_the_cell": {"Ga": 28, "Sb": 12, "Se": 60}, "density_g_per_cm3": 4.901, "youngs_modulus_gpa": 28.681, "mean_coordination": 3.04, "mean_bond_length_angstrom": 2.487, "formation_energy_ev_per_atom": -0.476, "refractive_index": 2.709, "tauc_gap_ev": 1.793, "bulk_modulus_gpa": 22.939, "shear_modulus_gpa": 11.103, "hse06_gap_between_levels_at_gamma_ev": 0.359, "failures": ["It gave no response to a field. Its gap in r²SCAN is under 0.25 eV, which is too narrow for a finite field."], "structure_from_the_learned_potential": {"cubic_cell_side_angstrom": 13.926, "positions_angstrom": {"Ga": [[8.732, 11.485, 10.628], [11.812, 9.394, 11.917], [2.358, 7.88, 5.451], [10.986, 13.141, 3.959], [13.075, 0.646, 6.823], [10.836, 3.101, 3.27], [11.379, 8.916, 0.991], [6.913, 4.404, 13.108], [11.572, 9.741, 4.526], [9.02, 4.006, 9.964], [10.05, 2.565, 0.001], [12.206, 11.709, 9.383], [10.666, 2.801, 6.672], [6.179, 7.361, 12.97], [3.464, 13.795, 8.448], [7.145, 3.152, 2.522], [3.298, 10.223, 7.444], [8.464, 8.076, 10.009], [8.471, 10.993, 2.863], [1.859, 6.881, 9.839], [1.664, 0.748, 11.704], [5.722, 5.65, 9.563], [5.786, 12.158, 5.6], [13.792, 10.932, 6.018], [1.904, 1.878, 0.771], [5.88, 8.982, 4.709], [3.194, 4.337, 12.159], [0.626, 7.25, 13.185]], "Sb": [[3.864, 4.321, 3.545], [5.835, 1.515, 6.432], [11.279, 0.21, 0.547], [10.344, 0.608, 9.983], [0.928, 3.804, 6.52], [4.295, 10.688, 13.164], [6.342, 13.638, 11.77], [1.051, 12.359, 0.755], [13.643, 3.743, 10.714], [13.921, 5.717, 2.536], [8.788, 6.728, 2.37], [8.753, 6.525, 6.991]], "Se": [[5.677, 12.705, 0.161], [8.615, 2.934, 7.845], [7.583, 13.542, 6.128], [6.226, 5.874, 7.272], [10.685, 3.087, 11.55], [0.906, 4.826, 12.904], [2.122, 10.377, 5.295], [8.763, 8.971, 7.855], [2.678, 10.414, 1.258], [11.767, 7.871, 3.071], [5.588, 8.903, 0.663], [11.668, 4.334, 5.178], [3.541, 2.035, 12.828], [10.88, 4.403, 1.27], [3.38, 4.881, 9.815], [1.492, 3.424, 2.628], [4.744, 5.376, 13.672], [9.271, 13.262, 2.214], [9.624, 11.085, 4.958], [1.544, 7.432, 1.483], [3.053, 11.602, 9.307], [12.294, 2.289, 8.437], [6.381, 11.466, 10.34], [9.315, 9.462, 11.779], [2.065, 8.366, 11.667], [13.912, 12.546, 7.791], [13.623, 5.908, 9.339], [6.756, 3.763, 10.769], [8.342, 6.298, 13.332], [9.889, 6.172, 9.6], [6.548, 5.448, 2.665], [12.475, 9.08, 6.598], [10.806, 0.372, 6.092], [3.485, 3.97, 6.152], [13.892, 1.567, 13.285], [2.979, 7.822, 7.845], [9.925, 12.038, 8.612], [0.78, 1.512, 5.361], [2.625, 0.033, 2.025], [12.935, 9.546, 9.901], [7.573, 2.347, 0.205], [5.058, 2.074, 3.08], [5.357, 1.211, 8.971], [8.102, 8.017, 4.654], [1.606, 1.322, 9.395], [3.833, 13.68, 5.914], [12.064, 7.25, 13.092], [1.838, 12.361, 12.183], [8.888, 9.279, 1.194], [5.666, 10.094, 6.889], [12.307, 1.167, 2.767], [12.173, 10.828, 13.803], [12.357, 13.38, 11.11], [12.986, 11.669, 3.766], [0.527, 6.302, 5.085], [8.978, 13.387, 12.17], [6.054, 7.831, 10.583], [4.142, 7.583, 3.946], [6.039, 11.082, 3.345], [8.721, 2.353, 4.046]]}}, "structure_relaxed_by_dft": {"cubic_cell_side_angstrom": 14.031, "positions_angstrom": {"Ga": [[8.925, 11.485, 10.669], [11.984, 9.54, 12.033], [2.338, 7.86, 5.381], [11.177, 13.188, 4.031], [13.154, 0.849, 6.962], [10.661, 2.926, 3.312], [11.516, 8.946, 1.025], [6.868, 4.392, 13.205], [11.852, 9.839, 4.627], [8.844, 3.879, 10.02], [9.884, 2.472, 13.96], [12.521, 11.969, 9.581], [10.556, 2.736, 6.744], [6.248, 7.458, 13.054], [3.751, 13.177, 8.162], [7.084, 2.808, 2.512], [3.441, 9.973, 7.389], [8.678, 8.028, 10.06], [8.698, 10.947, 2.935], [1.925, 6.985, 9.877], [1.425, 1.229, 12.0], [5.782, 5.79, 9.655], [6.047, 12.034, 5.617], [0.006, 11.165, 6.156], [1.787, 2.091, 0.954], [5.944, 8.915, 4.654], [3.217, 4.511, 12.332], [0.71, 7.424, 13.29]], "Sb": [[3.994, 4.331, 3.49], [5.71, 1.352, 6.546], [11.608, 0.328, 0.553], [10.377, 0.59, 10.093], [1.122, 3.961, 6.643], [4.417, 10.875, 12.952], [6.573, 13.82, 11.637], [1.04, 12.532, 0.502], [13.534, 4.115, 10.824], [13.96, 5.902, 2.512], [8.893, 6.607, 2.402], [8.813, 6.497, 7.02]], "Se": [[5.59, 13.002, 13.884], [8.468, 2.719, 7.938], [7.535, 13.534, 6.623], [6.298, 5.894, 7.352], [10.42, 2.933, 11.651], [0.944, 5.005, 12.984], [2.187, 10.37, 5.308], [9.003, 8.92, 7.913], [2.716, 10.615, 0.887], [11.852, 7.906, 3.163], [5.737, 9.23, 0.441], [11.278, 4.324, 5.138], [3.453, 2.231, 13.137], [10.67, 4.269, 1.307], [3.479, 5.038, 9.973], [1.505, 3.649, 2.761], [4.816, 5.532, 13.851], [9.569, 13.182, 2.171], [9.824, 11.094, 5.023], [1.456, 7.701, 1.533], [3.041, 11.291, 9.288], [12.236, 2.499, 8.494], [6.578, 11.615, 10.246], [9.5, 9.451, 11.836], [2.214, 8.444, 11.741], [0.155, 12.882, 7.901], [13.817, 6.16, 9.278], [6.599, 3.771, 10.859], [8.333, 6.266, 13.523], [9.905, 5.979, 9.657], [6.919, 5.092, 3.177], [12.69, 9.344, 6.775], [10.933, 0.314, 6.178], [3.627, 4.1, 6.103], [13.785, 1.969, 13.65], [3.073, 7.624, 7.739], [10.243, 12.035, 8.736], [0.785, 1.714, 5.492], [2.41, 0.087, 2.017], [13.377, 9.881, 10.198], [7.429, 2.232, 0.136], [4.952, 1.905, 3.15], [4.546, 1.153, 8.968], [8.172, 7.986, 4.64], [1.301, 2.428, 9.963], [3.965, 13.412, 5.752], [12.236, 7.372, 13.186], [1.737, 12.904, 12.056], [9.062, 9.265, 1.22], [5.813, 9.949, 6.869], [12.398, 1.2, 2.865], [12.287, 10.926, 13.995], [12.519, 13.737, 11.211], [13.229, 11.794, 3.856], [0.433, 6.334, 5.096], [9.131, 13.356, 12.259], [6.248, 7.941, 10.658], [4.154, 7.586, 3.861], [6.254, 11.092, 3.352], [8.657, 1.749, 3.906]]}}, "run_times": ["melt and quench on a learned NEP in LAMMPS, and an anneal on PET-MAD-S 1.6, 6 runs (100 atoms): 1,155 to 1,335 s each on 4 vCPUs (AMD EPYC).", "r²SCAN+rVV10 relaxation in VASP, 6 runs (100 atoms): 432 to 962 s each on 16 vCPUs (AMD EPYC, Intel Xeon).", "r²SCAN response to a field in VASP, with no result, 2 runs: 63 to 110 s each on 16 vCPUs (AMD EPYC, Intel Xeon).", "r²SCAN+rVV10 elastic constants in VASP, 6 runs (100 atoms): 596 to 1,116 s each on 16 vCPUs (AMD EPYC, Intel Xeon).", "HSE06 levels in VASP, 4 runs (100 atoms): 125 to 223 s each on 16 vCPUs (AMD EPYC, Intel Xeon).", "r²SCAN optical spectrum in VASP, 4 runs (100 atoms): 480 to 650 s each on 16 vCPUs (AMD EPYC, Intel Xeon).", "r²SCAN response to a field in VASP, 2 runs (100 atoms): 926 to 1,250 s each on 16 vCPUs (AMD EPYC, Intel Xeon).", "r²SCAN+rVV10 force constants in VASP, 2 runs (100 atoms): 603 to 1,141 s each on 16 vCPUs (AMD EPYC, Intel Xeon)."]}